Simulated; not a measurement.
{"material": "amorphous SiO₂/largely crystalline HfO₂ with an oxide layer of 75% W and 25% Mo", "family": "dipole layers between amorphous silica and largely crystalline hafnia", "design": {"dopant": "W", "codopant": "Mo", "share": 25}, "added_cations_1e14_per_cm2": {"Mo": 1.81, "W": 5.44}, "method": "Learned potentials made this structure. NEP89 quenched the two films, and PET-MAD relaxed them, and then, with every mass set to 25 u, melted the middle of the stack at 5000 K, held it at 3200 K for 4.5 ps, cooled it to 1400 K in 9 ps and then to 100 K, and relaxed it. r²SCAN at 500 eV (PAW, Γ point, dipole correction) then relaxed it for up to 12 steps, towards 0.12 eV/Å. Atoms tagged 0 stayed where the potentials put them, and those tagged 2 moved as one body. The undoped stacks' and crystalline oxides' values were calculated beforehand in the DFT code, with the same PAW files. A threshold shift is the vacuum step of a blank, which is the same stack with a layer of HfO₂, less this stack's.", "check_against_measurements": "This method missed its check: for six elements, differences between mean shifts were 0.32 V off, where 0.25 was allowed and predicting no change gives 0.44. That supports a large change's direction, and not its size. The other quantities are unchecked. No measured shift was compared for Mo. No measured shift was compared for W.", "limits": "There is no silicon channel, gate metal or fixed charge, and the layer was put at the interface by hand. The potentials have no explicit long-range electrostatics. PET-MAD's energies favour large dipoles more than r²SCAN's do, so it probably exaggerates differences between layers. The slab's free faces can set its gap. The melt's height is fixed by an assumed volume for each oxide, which the added thickness mostly repeats.", "note": "This is one small glass. Its step scatters from glass to glass by 0.6 to 1.2 V, depending on the layer, so only the mean of many is a prediction. A state's shares are as the DFT code divides it among the atoms, and another division would give other shares.", "zero_of_the_shifts": "The blank only adds HfO₂ to HfO₂, which should shift nothing, yet its vacuum step lies 0.26 ± 0.05 V from that of the stack with no layer, for an unknown cause. So the zero of these shifts is unsure by about that much, and those from the blank were mostly more negative than the measured ones. This layer's mean shift is negative from the blank and positive from the stack with no layer, so the calculation doesn't show which way it moves a threshold.", "threshold_shift_of_all_cells_V": {"mean": -0.197, "standard_error": 0.074, "cells": 125, "mean_from_the_stack_with_no_layer": 0.069}, "r2SCAN": {"vacuum_step_hafnia_less_silica_eV": -2.145, "slab_gap_eV": 2.681, "highest_filled_state_shares": {"O": 0.95, "Si": 0.0, "Hf": 0.05, "W": 0.0, "Mo": 0.0}, "lowest_empty_state_shares": {"O": 0.4, "Si": 0.0, "Hf": 0.02, "W": 0.16, "Mo": 0.42}, "threshold_shift_V": 0.5, "largest_force_left_eV_per_angstrom": 0.118, "dopants": {"Mo": {"effective_coordination_number": 4.49, "oxygen_bond_angstrom": 1.828, "share_of_its_oxygens_on_Si": 0.22, "share_of_its_oxygens_on_Hf": 0.11}, "W": {"effective_coordination_number": 4.56, "oxygen_bond_angstrom": 1.839, "share_of_its_oxygens_on_Si": 0.0, "share_of_its_oxygens_on_Hf": 0.59}}, "Si_O_Si_bridges": 47, "oxygens_on_one_Si": 2, "O_O_bonds": 0}, "structure_from_the_learned_potentials": {"cell_angstrom": [10.5, 10.5, 31.0], "elements": "O Si Si O O Si Si O O Si O O Si O O O O O Si O O O O O O O O O Si O O Si O O O Si Si O O O Si O O O Si O O Si O O Si Si Si O Si O O O O Si O O Si Si Si O Si Si O O O O O O Hf O Hf Hf O O O O Hf Hf O Hf O O O O O O Hf Hf O O Hf Hf O O Hf O O Hf Hf O O O O Hf Hf O O Hf O O Hf O O O O O Hf O O Hf O Hf O Hf O O O O Hf O O O Hf O O O O Hf W W O O O O O W Mo O O O O O O O O O O W O O O O W O O W O O Mo O", "tags": "01110100000101101000111101010101000000001111011110100011100101011101100111221122212122111222121122112212222111121121112212121211122222121122112111111111111111111111111111111111", "positions_angstrom": [[0.079, 10.281, 7.773], [7.348, 2.05, 11.854], [6.95, 5.807, 10.708], [1.116, 3.523, 9.906], [1.404, 2.57, 7.569], [6.518, 3.2, 9.212], [5.028, 10.358, 7.137], [2.867, 2.865, 5.459], [10.083, 4.404, 7.793], [9.795, 4.608, 6.181], [2.537, 8.238, 8.541], [7.557, 2.537, 10.307], [1.362, 2.436, 5.948], [8.86, 8.442, 11.741], [4.14, 0.313, 10.888], [9.0, 10.304, 5.614], [7.439, 7.14, 9.964], [5.268, 10.115, 8.716], [1.043, 3.939, 8.369], [8.203, 4.44, 5.83], [8.567, 9.243, 9.264], [5.621, 6.18, 11.529], [0.488, 2.201, 12.077], [0.578, 8.799, 10.25], [4.459, 1.349, 6.834], [0.229, 10.128, 12.381], [0.972, 0.906, 5.557], [4.353, 8.186, 10.38], [0.024, 10.211, 6.135], [1.337, 4.672, 12.196], [4.045, 9.175, 6.604], [4.469, 1.898, 11.047], [6.815, 3.069, 7.613], [0.403, 8.743, 5.614], [2.076, 5.134, 7.974], [9.358, 0.05, 8.825], [3.682, 5.298, 8.196], [0.218, 3.483, 5.421], [10.279, 6.094, 5.731], [7.656, 1.917, 5.494], [4.236, 6.669, 10.921], [0.677, 7.393, 12.494], [7.962, 5.3, 11.854], [3.1, 2.673, 11.501], [0.621, 7.326, 6.354], [3.91, 5.561, 9.762], [5.4, 0.986, 17.695], [5.042, 9.628, 10.241], [6.521, 9.492, 10.922], [2.228, 7.192, 6.144], [10.47, 8.654, 11.765], [4.264, 2.882, 6.305], [7.805, 0.562, 6.359], [8.265, 0.832, 7.904], [10.06, 0.934, 11.676], [5.079, 2.561, 9.68], [6.634, 4.778, 9.511], [6.435, 10.212, 6.355], [4.238, 3.925, 7.562], [1.534, 6.219, 11.75], [4.31, 6.599, 7.442], [1.216, 6.379, 10.154], [3.308, 7.849, 7.152], [1.554, 3.246, 11.431], [1.143, 7.709, 9.205], [9.994, 0.874, 10.051], [7.058, 3.302, 6.042], [7.816, 8.599, 10.517], [3.075, 6.574, 12.016], [5.545, 3.432, 5.425], [0.199, 7.421, 7.939], [8.483, 0.927, 12.104], [9.625, 3.662, 21.997], [6.802, 9.525, 19.63], [4.249, 3.794, 24.054], [0.367, 3.797, 25.528], [8.763, 0.35, 19.953], [1.978, 5.584, 21.321], [5.664, 5.549, 23.571], [3.135, 5.544, 23.766], [2.809, 0.293, 25.576], [2.164, 1.988, 19.379], [6.912, 2.043, 25.154], [8.827, 5.38, 21.438], [8.386, 5.544, 23.766], [6.913, 9.042, 25.154], [8.72, 6.582, 17.425], [5.562, 4.677, 19.291], [7.119, 3.015, 17.941], [8.058, 7.292, 25.578], [5.618, 3.797, 25.526], [5.662, 2.047, 23.568], [4.302, 5.782, 18.073], [1.664, 9.041, 25.155], [9.286, 8.844, 19.868], [1.864, 3.641, 21.7], [1.663, 5.543, 25.156], [4.25, 7.294, 24.055], [9.7, 3.853, 18.106], [9.633, 8.18, 15.44], [1.663, 2.043, 25.154], [0.368, 0.297, 25.527], [3.48, 5.793, 20.046], [9.501, 3.794, 24.054], [9.5, 7.295, 24.054], [0.367, 7.298, 25.53], [0.413, 2.048, 23.57], [7.645, 8.976, 17.238], [1.545, 9.451, 19.713], [7.686, 7.648, 19.023], [5.373, 5.549, 21.178], [3.136, 9.043, 23.766], [9.128, 0.497, 17.932], [5.613, 8.898, 21.369], [8.059, 0.292, 25.576], [4.51, 3.898, 21.984], [5.316, 9.484, 18.004], [5.971, 4.959, 13.828], [2.808, 7.291, 25.578], [3.135, 2.046, 23.765], [9.5, 7.26, 21.99], [8.385, 9.044, 23.766], [3.27, 0.492, 20.303], [2.809, 3.793, 25.579], [0.23, 5.399, 20.288], [9.499, 0.295, 24.053], [4.309, 9.267, 19.868], [6.006, 2.462, 21.588], [7.396, 1.33, 20.897], [4.248, 0.294, 24.053], [5.617, 0.298, 25.527], [0.414, 5.548, 23.571], [8.386, 2.045, 23.764], [5.617, 7.297, 25.529], [0.286, 8.793, 21.421], [0.414, 9.047, 23.57], [0.163, 5.689, 16.346], [6.846, 7.143, 20.91], [6.914, 5.543, 25.155], [5.664, 9.047, 23.571], [4.524, 7.318, 21.955], [7.041, 4.274, 21.482], [8.059, 3.793, 25.578], [0.694, 2.136, 21.543], [9.141, 9.811, 16.568], [0.835, 2.799, 18.34], [5.229, 8.937, 16.059], [5.729, 7.328, 18.333], [5.744, 1.903, 12.096], [0.6, 7.245, 18.482], [1.697, 7.492, 21.693], [5.552, 7.411, 15.143], [7.626, 4.723, 13.679], [1.529, 4.523, 18.245], [4.359, 3.785, 17.272], [4.823, 2.085, 19.958], [2.948, 7.367, 17.687], [7.331, 7.07, 14.976], [4.661, 6.132, 16.042], [8.723, 0.273, 15.245], [4.878, 7.747, 13.62], [9.781, 0.207, 21.785], [10.185, 1.93, 19.743], [10.177, 5.63, 18.381], [8.14, 4.695, 15.419], [9.438, 5.903, 13.783], [3.21, 9.951, 17.772], [0.979, 2.015, 16.848], [1.848, 8.764, 18.04], [0.604, 9.462, 16.917], [4.704, 0.311, 21.874], [5.471, 2.762, 18.257], [1.931, 0.52, 21.692], [7.804, 3.014, 13.114], [9.293, 6.425, 15.452], [8.562, 5.826, 19.517]]}, "structure_after_r2SCAN": {"cell_angstrom": [10.5, 10.5, 31.0], "elements": "O Si Si O O Si Si O O Si O O Si O O O O O Si O O O O O O O O O Si O O Si O O O Si Si O O O Si O O O Si O O Si O O Si Si Si O Si O O O O Si O O Si Si Si O Si Si O O O O O O Hf O Hf Hf O O O O Hf Hf O Hf O O O O O O Hf Hf O O Hf Hf O O Hf O O Hf Hf O O O O Hf Hf O O Hf O O Hf O O O O O Hf O O Hf O Hf O Hf O O O O Hf O O O Hf O O O O Hf W W O O O O O W Mo O O O O O O O O O O W O O O O W O O W O O Mo O", "tags": "01110100000101101000111101010101000000001111011110100011100101011101100111221122212122111222121122112212222111121121112212121211122222121122112111111111111111111111111111111111", "positions_angstrom": [[0.079, 10.281, 7.773], [7.372, 2.161, 11.924], [7.003, 5.82, 10.725], [1.128, 3.538, 9.909], [1.404, 2.57, 7.569], [6.557, 3.208, 9.225], [5.028, 10.358, 7.137], [2.867, 2.865, 5.459], [10.083, 4.404, 7.793], [9.795, 4.608, 6.181], [2.537, 8.238, 8.541], [7.591, 2.578, 10.353], [1.362, 2.436, 5.948], [8.876, 8.478, 11.718], [4.185, 0.326, 10.917], [9.0, 10.304, 5.614], [7.428, 7.159, 9.956], [5.268, 10.115, 8.716], [1.043, 3.939, 8.369], [8.203, 4.44, 5.83], [8.583, 9.224, 9.23], [5.652, 6.164, 11.538], [0.527, 2.216, 12.069], [0.591, 8.81, 10.248], [4.459, 1.349, 6.834], [0.228, 10.142, 12.393], [0.972, 0.906, 5.557], [4.397, 8.189, 10.384], [0.024, 10.211, 6.135], [1.376, 4.694, 12.199], [4.045, 9.175, 6.604], [4.507, 1.914, 11.059], [6.815, 3.069, 7.613], [0.403, 8.743, 5.614], [2.076, 5.134, 7.974], [9.358, 0.05, 8.825], [3.682, 5.298, 8.196], [0.218, 3.483, 5.421], [10.279, 6.094, 5.731], [7.656, 1.917, 5.494], [4.274, 6.669, 10.916], [0.69, 7.402, 12.494], [8.074, 5.382, 11.847], [3.133, 2.698, 11.489], [0.621, 7.326, 6.354], [3.925, 5.562, 9.765], [5.315, 1.579, 18.038], [5.071, 9.642, 10.244], [6.556, 9.525, 10.912], [2.228, 7.192, 6.144], [10.485, 8.671, 11.76], [4.264, 2.882, 6.305], [7.805, 0.562, 6.359], [8.265, 0.832, 7.904], [10.066, 0.964, 11.702], [5.12, 2.561, 9.687], [6.676, 4.786, 9.532], [6.435, 10.212, 6.355], [4.238, 3.925, 7.562], [1.574, 6.244, 11.752], [4.31, 6.599, 7.442], [1.253, 6.396, 10.16], [3.308, 7.849, 7.152], [1.587, 3.266, 11.426], [1.148, 7.715, 9.202], [9.951, 0.86, 10.083], [7.058, 3.302, 6.042], [7.83, 8.611, 10.495], [3.117, 6.608, 12.027], [5.545, 3.432, 5.425], [0.199, 7.421, 7.939], [8.518, 1.053, 12.212], [9.676, 4.248, 22.227], [6.704, 10.072, 19.823], [4.311, 4.378, 24.294], [0.43, 4.38, 25.768], [8.85, 0.964, 20.134], [1.934, 6.182, 21.534], [5.727, 6.132, 23.811], [3.197, 6.127, 24.006], [2.871, 0.876, 25.816], [2.347, 2.632, 19.384], [6.975, 2.627, 25.394], [8.863, 5.954, 21.646], [8.448, 6.128, 24.006], [6.976, 9.626, 25.394], [8.563, 7.01, 17.608], [5.535, 5.24, 19.49], [7.074, 3.629, 18.005], [8.12, 7.876, 25.818], [5.68, 4.38, 25.766], [5.724, 2.63, 23.808], [4.2, 6.348, 18.301], [1.726, 9.625, 25.395], [9.196, 9.427, 20.112], [1.923, 4.229, 21.906], [1.726, 6.126, 25.396], [4.313, 7.878, 24.295], [9.718, 4.395, 18.402], [9.469, 8.676, 15.684], [1.726, 2.627, 25.394], [0.43, 0.88, 25.767], [3.472, 6.355, 20.298], [9.563, 4.378, 24.294], [9.562, 7.879, 24.294], [0.429, 7.882, 25.77], [0.475, 2.631, 23.81], [7.592, 9.546, 17.447], [1.36, 10.01, 19.892], [7.627, 8.222, 19.215], [5.376, 6.128, 21.398], [3.198, 9.626, 24.006], [9.091, 1.072, 18.117], [5.578, 9.477, 21.566], [8.121, 0.876, 25.816], [4.59, 4.467, 22.23], [5.235, 10.054, 18.206], [6.16, 5.372, 13.912], [2.871, 7.874, 25.818], [3.197, 2.629, 24.005], [9.499, 7.827, 22.227], [8.448, 9.628, 24.006], [3.423, 1.221, 20.488], [2.872, 4.377, 25.819], [0.25, 5.972, 20.46], [9.562, 0.878, 24.293], [4.225, 9.881, 20.105], [6.099, 3.051, 21.84], [7.478, 1.972, 21.02], [4.311, 0.878, 24.293], [5.679, 0.882, 25.767], [0.477, 6.132, 23.811], [8.448, 2.629, 24.004], [5.679, 7.881, 25.769], [0.246, 9.346, 21.636], [0.476, 9.631, 23.81], [-0.004, 6.219, 16.483], [6.796, 7.729, 21.09], [6.976, 6.126, 25.395], [5.726, 9.631, 23.811], [4.524, 7.889, 22.194], [7.086, 4.88, 21.682], [8.122, 4.376, 25.818], [0.721, 2.751, 21.782], [9.096, 10.365, 16.758], [0.936, 3.425, 18.492], [5.086, 9.512, 16.249], [5.647, 7.886, 18.511], [5.765, 1.957, 12.124], [0.464, 7.834, 18.601], [1.692, 8.097, 21.909], [5.399, 7.929, 15.41], [7.754, 4.928, 13.724], [1.549, 5.179, 18.342], [4.304, 4.368, 17.479], [4.901, 2.754, 20.232], [2.883, 7.965, 18.036], [7.143, 7.47, 15.514], [4.387, 6.697, 16.233], [8.673, 0.821, 15.435], [4.92, 8.133, 13.791], [9.856, 0.8, 22.005], [10.351, 2.469, 19.922], [10.114, 6.203, 18.514], [8.28, 4.983, 15.454], [9.058, 6.572, 13.875], [3.128, 10.556, 17.984], [0.956, 2.666, 16.981], [1.774, 9.38, 18.257], [0.552, 10.05, 17.07], [4.806, 0.928, 22.093], [5.457, 3.402, 18.467], [2.046, 1.229, 21.808], [7.733, 3.185, 13.17], [9.073, 6.932, 15.614], [8.576, 6.46, 19.751]]}, "run_times": ["melt and quench of 2 cells with the learned potential PET-MAD, 64 runs (176 atoms): 2,081 to 5,469 s each on 4 vCPUs (AMD EPYC, Intel Xeon).", "r²SCAN relaxation, 127 runs (176 atoms): 154 to 815 s each on 16 vCPUs (AMD EPYC, Intel Xeon).", "HSE06 single point, 4 runs (176 atoms): 682 to 804 s each on 16 vCPUs (AMD EPYC, Intel Xeon)."]}